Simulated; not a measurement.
{"formula": "C14H18MgO6", "space_group": "P2_1/c", "property": "refractive index and optical absorption", "method": {"name": "r²SCAN+rVV10 by independent particles, moved to HSE06's gap, without excitons, local fields, phonons or spin–orbit coupling", "program": "dft", "known_error": "In our tests on 54 crystals with direct gaps over 1.2 eV, it missed the refractive index measured below the gap by 3% on average, while Abbe numbers were about a quarter too high, and absorption near the edge was often only half the measured."}, "notes": ["Local fields would lower the index and the absorption most for light polarised perpendicular to its layers. In our tests on four layered semiconductors, that index less the one within the layers was 0.2 to 0.6 too high, so a large birefringence may be half the real one, and a small one many times too small or of the wrong sign.", "The remaining notes are on the crystal's structure and ground state.", "The gap in r²SCAN+rVV10 is typically 20 to 30% too narrow, by our tests."], "caution": "The crystal's structure or ground state is in some doubt; see the notes after the results.", "structure": {"cell": {"a": 7.63, "b": 12.396, "c": 7.253, "beta": 101.64}, "sites": [["Mg", "2a", 0, 0, 0], ["H", "4e", 0.1284, 0.3018, 1.1271], ["H", "4e", 0.3002, 0.12, 0.5553], ["H", "4e", 0.2502, 0.2535, 0.469], ["H", "4e", 0.3098, 0.5938, 0.8124], ["H", "4e", 0.4147, 0.657, 0.6473], ["H", "4e", 0.4518, -0.02, 0.6639], ["H", "4e", 0.4701, 0.6613, 0.1657], ["H", "4e", 0.4173, 0.7209, 0.866], ["H", "4e", 0.4605, 0.0842, 0.1238], ["C", "4e", 0.0659, 0.1315, 0.3457], ["C", "4e", 0.1191, 0.6677, 0.2005], ["C", "4e", 0.1579, 0.7213, 0.6709], ["C", "4e", 0.1936, 0.1785, 0.511], ["C", "4e", 0.2532, 0.5903, 0.2855], ["C", "4e", 0.337, 0.6722, 0.7561], ["C", "4e", 0.4396, 0.5926, 0.2459], ["O", "4e", 0.0393, 0.6572, 0.5922], ["O", "4e", 0.1248, 0.0582, 0.2572], ["O", "4e", 0.2199, 0.5112, 0.3801]], "relaxed_in": "r²SCAN+rVV10", "starting_structure": "a measured one from the Crystallography Open Database"}, "values": {"refractive_index_at_long_wavelengths": 1.71, "electronic_permittivity": 2.93, "refractive_index_at_589_nm": 1.76, "refractive_index_at_589_nm_by_polarisation": {"at 8° from c": 1.61, "nearly perpendicular to the bc plane": 1.77, "along b": 1.88}, "birefringence_at_long_wavelengths": 0.223, "birefringence_at_589_nm": 0.269, "abbe_number": 21, "onset_of_direct_absorption_at_1_per_μm_eV": 4.33, "onset_above_band_gap_eV": 0.01, "onset_of_direct_absorption_at_10_per_μm_eV": 4.36, "direct_absorption_at_589_nm_per_μm": 0, "efficiency_of_an_ideal_solar_cell_0.5_μm_thick_by_direct_absorption_percent": 0.0}, "ground_state": {"method": "r²SCAN+rVV10", "program": "dft", "energy_above_hull_meV_per_atom": 167, "magnetic_order": "none"}, "notes_on_the_results": {"notes": ["Every transition is moved up by 0.87 eV, which makes the least direct gap 4.33 eV, as in HSE06. That is also its band gap, to within 0.02 eV.", "The transition across r²SCAN+rVV10's least direct gap, at Γ, is allowed: its Kane energy 2|p|²/m is 1.14 eV, as a mean over polarisations.", "Some polarisation reaches 1 per μm at 4.33 eV, and at 4.44 eV all of them do, a spread of 0.12 eV. The first polarisation lies along b and the last along a, 90° apart.", "Up to 11 eV, the mean ε₂, smoothed by 0.1 eV, has peaks of 5.1 at 4.8 eV, 0.32 at 6.5 eV and 2.6 at 7.8 eV.", "The onsets share the error of HSE06's gap. In our tests on crystals other than halides to which it gave 4 to 6 eV, HSE06 missed 14 measured band gaps by 0.4 eV on average, nearly always too narrow, and 28 edges of absorption by as much, either way.", "The remaining notes are on the crystal's structure and ground state.", "The crystal's relaxation moved far from the starting structure.", "Its volume ends 14% smaller and its cell's c ends 13% shorter than in the measured structure from which it began. The calculation leaves out thermal and zero-point expansion."]}, "run_times": {"this_property": ["HSE06 single point with band energies (78 atoms, 8 k-points, bands at 5 k-points): 31 s on 32 vCPUs (AMD EPYC).", "r²SCAN+rVV10 single point with independent-particle optics (78 atoms, 36 k-points, 18-point k-mesh for the optics, 293 bands, k·p interpolation between the k-points): 64 s on 16 vCPUs (AMD EPYC).", "r²SCAN+rVV10 single point with independent-particle optics (78 atoms, 36 k-points, 1 k-point for the optics, 105 empty bands): 35 s on 16 vCPUs (AMD EPYC).", "Together these used 43 vCPU-minutes."]}}